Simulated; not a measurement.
{"reaction": "In(acac)3 + H2O → In(OH)(acac)2 + Hacac", "what": "Exchange of acac in tris(acetylacetonato)indium with H2O, in the gas", "ligands": {"acac": "acetylacetonato", "OH": "hydroxo"}, "about": "Each species is calculated as one uncharged molecule in vacuum, in its lowest form found, whatever its form in a real solid, liquid or vapour. Molecules are chosen to fill series, and some have never been made.", "series": ["Exchange of acac in M(acac)3 with H2O, in the gas", "Exchange of X in InX3 with H2O, in the gas", "Exchange of acac in In(acac)3 with a co-reactant, in the gas"], "method": {"program": "The DFT code, in Gaussian basis sets, with all electrons and scalar relativity (X2C).", "structures": "Shapes, conformers and spins were searched with the learned potential OrbMol-v2. The lowest few of each spin were then relaxed in PBE0-D3(BJ), which also gave the harmonic vibrations. That used x2c-TZVPPall on C and H, and the energies' basis on other atoms.", "energies": "Single points on those structures, each with a search for lower electronic states, in x2c-TZVPPall (quadruple zeta from K on) with added diffuse functions, and with no counterpoise correction. Open shells are unrestricted, and so is a singlet where that lowers it. Each species has the spin that is lowest in ωB97M-V, which is the main method. ωB97M(2) is a double hybrid.", "thermal_terms": "An ideal gas at 1 bar, of rigid rotors with PBE0-D3(BJ)'s unscaled harmonic vibrations. The entropy of modes under about 100 cm⁻¹ is damped by Grimme's formula. Only one conformer counts, so entropies and free energies of floppy molecules are rough. All the methods share these terms, and the spin–orbit shift.", "charges_and_bond_orders": "Intrinsic charges and spin populations come from the DFT code's own form of intrinsic atomic orbitals, and bond orders are Wiberg–Mayer indices in similar orbitals.", "spin_orbit_coupling": "Its shift is that of self-consistent two-component PBE0, in a triple-zeta basis with spin–orbit core potentials on heavy atoms. A light degenerate radical has its first-order lowering instead, and a free F, Cl or Br atom has its hydride's shift plus that lowering (an atom's from the DFT code's built-in PBE atom)."}, "check_against_measurements": "This reaction counts as unchecked, as the check had too few cases like it. On 30 measured exchange enthalpies (nearly all the mean, per ligand, of replacing all of a centre's halides, methyls or hydrides with HF or water), ωB97M-V is off by a mean of 5 kJ/mol (11%), and passes the marks that were set beforehand.", "check_of_the_search": "Of 139 random reactions that were searched again, with 2.5 times the effort and other random starts, 0 of 263 species and 2 of 32 saddles came out over 4 kJ/mol lower. The largest fall in a barrier was 41 kJ/mol (13%). The reaction enthalpies moved by a mean of 0.1 kJ/mol (0.04%). That leaves out 1 whose repeat hadn't ended.", "products_less_reactants": {"enthalpy_at_298_K_kJ_per_mol": {"ωB97M-V": 83.7, "PBE0-D3(BJ)": 74.8, "r²SCAN-D4": 81.4, "ωB97M(2)": 84.5}, "agreement": "The 4 values agree on its sign. They span 10 kJ/mol, or 12% of ωB97M-V's.", "its_parts_kJ_per_mol": {"ωB97M-V electronic energy": 83.9, "spin–orbit shift": -0.1, "PBE0-D3(BJ) zero-point energy": 4.8, "heating to 298 K": -4.9}, "PBE0-D3(BJ)_entropy_at_298_K_J_per_mol_K": 65, "ωB97M-V_Gibbs_energy_at_1_bar_kJ_per_mol": {"298 K": 64, "500 K": 50, "700 K": 35}, "D3(BJ)_dispersion's_part_of_PBE0's_value_kJ_per_mol": 13.0}, "barrier": {"path": "One step, in the reactant's spin, in which one molecule of the co-reactant binds to the centre, and passes a hydrogen to the leaving ligand's donor atom. No other mechanism was searched, and one may be faster. Any complex of the two reactants isn't calculated here. Where a Lewis acid meets a base such as NH3 or H2O, the barrier from their complex can be higher by 100 kJ/mol or more.", "no_result": "In 32 tries the learned potential OrbMol-v2 found no saddle point that joins these reactants and products. That doesn't show that there is none."}, "species": [{"species": "In(acac)3", "name": "tris(acetylacetonato)indium", "formula": "C15H21InO6", "spin": "singlet", "starts_relaxed": {"by the learned potential": 32, "by DFT, until clearly higher": 2}, "in_PBE0-D3(BJ)": {"bonds_to_the_centre": [{"ligand": "acac", "count": 3, "binds": "by 2 of its 2 possible donor atoms", "distances_Å": {"In–O": [2.139, 2.139]}, "sum_of_those_bonds'_orders": 0.8, "ligand's_intrinsic_charge_e": -0.45}], "angles_degrees": {"O–In–O": [86, 90, 91, 93, 94, 174, 175]}, "centre's_charge_e": {"intrinsic": 1.37, "Bader": 2.09}, "dipole_moment_D": 0.1, "highest_filled_level_eV": -6.55, "orbital_gap_eV": 5.39, "zero_point_energy_kJ_per_mol": 887.1, "entropy_at_298_K_J_per_mol_K": 735, "strongest_harmonic_infrared_bands_[cm⁻¹,km/mol]": [[1445, 291], [1457, 300], [1523, 353], [1578, 1392], [1652, 2008]], "atoms_Å": "In 0.000 0.000 0.000; C 3.076 -3.161 -0.367; C 2.461 -1.795 -0.445; O 1.252 -1.733 -0.081; C 3.245 -0.729 -0.900; C 2.834 0.600 -1.041; C 3.820 1.610 -1.550; O 1.686 1.061 -0.779; H 2.995 -3.528 0.658; H 2.500 -3.842 -0.997; H 4.118 -3.172 -0.677; H 4.266 -0.956 -1.172; H 4.790 1.174 -1.779; H 3.940 2.394 -0.800; H 3.411 2.084 -2.445; C -2.587 3.490 -0.839; C -1.905 2.172 -1.060; O -1.182 1.779 -0.099; C -2.113 1.500 -2.268; C -1.563 0.268 -2.637; C -1.911 -0.306 -3.978; O -0.779 -0.441 -1.941; H -3.195 3.427 0.065; H -1.827 4.254 -0.661; H -3.211 3.786 -1.679; H -2.765 1.977 -2.985; H -0.991 -0.487 -4.536; H -2.567 0.342 -4.555; H -2.393 -1.275 -3.832; C -2.929 -2.204 2.478; C -1.765 -1.315 2.151; O -1.555 -1.147 0.914; C -1.026 -0.761 3.200; C 0.082 0.084 3.076; C 0.748 0.589 4.322; O 0.602 0.483 1.995; H -2.755 -3.188 2.039; H -3.827 -1.798 2.009; H -3.091 -2.307 3.549; H -1.342 -1.007 4.203; H 0.721 1.680 4.319; H 1.800 0.295 4.306; H 0.280 0.216 5.231"}}, {"species": "H2O", "name": "water", "formula": "H2O", "smiles": "O", "spin": "singlet"}, {"species": "In(OH)(acac)2", "name": "bis(acetylacetonato)(hydroxo)indium", "formula": "C10H15InO5", "spin": "singlet", "starts_relaxed": {"by the learned potential": 32, "by DFT, until clearly higher": 3}, "in_PBE0-D3(BJ)": {"bonds_to_the_centre": [{"ligand": "OH", "count": 1, "distances_Å": {"In–O": 1.989}, "bond_order": 0.76, "relaxed_force_constant_N_per_m": 292, "ligand's_intrinsic_charge_e": -0.51}, {"ligand": "acac", "count": 1, "binds": "by 2 of its 2 possible donor atoms", "distances_Å": {"In–O": [2.114, 2.141]}, "sum_of_those_bonds'_orders": 0.84, "ligand's_intrinsic_charge_e": -0.43}, {"ligand": "acac", "count": 1, "binds": "by 2 of its 2 possible donor atoms", "distances_Å": {"In–O": [2.114, 2.164]}, "sum_of_those_bonds'_orders": 0.82, "ligand's_intrinsic_charge_e": -0.44}], "angles_degrees": {"O–In–O": [85, 86, 97, 99, 114, 122, 124, 164]}, "centre's_charge_e": {"intrinsic": 1.39, "Bader": 2.02}, "dipole_moment_D": 4.11, "highest_filled_level_eV": -6.87, "orbital_gap_eV": 5.43, "zero_point_energy_kJ_per_mol": 625.8, "entropy_at_298_K_J_per_mol_K": 622, "strongest_harmonic_infrared_bands_[cm⁻¹,km/mol]": [[1453, 292], [1514, 268], [1579, 1007], [1649, 1119], [1672, 185]], "atoms_Å": "In 0.000 0.000 0.000; O 1.537 -0.537 1.142; H 2.008 -1.278 0.757; C -4.075 -1.267 1.080; C -2.861 -0.391 1.037; O -1.933 -0.811 0.274; C -2.837 0.775 1.798; C -1.785 1.702 1.849; C -1.934 2.920 2.709; O -0.693 1.616 1.222; H -4.475 -1.372 0.070; H -3.781 -2.264 1.413; H -4.849 -0.877 1.739; H -3.710 0.988 2.397; H -1.841 3.809 2.081; H -2.883 2.947 3.239; H -1.112 2.948 3.426; C 0.412 -2.512 -3.655; C 0.312 -1.274 -2.816; O 0.239 -1.469 -1.571; C 0.310 -0.024 -3.451; C 0.229 1.215 -2.817; C 0.267 2.462 -3.646; O 0.123 1.415 -1.566; H -0.476 -3.125 -3.484; H 1.272 -3.098 -3.324; H 0.504 -2.295 -4.717; H 0.388 -0.019 -4.528; H 1.118 3.070 -3.331; H 0.344 2.254 -4.711; H -0.633 3.048 -3.451"}}, {"species": "Hacac", "name": "acetylacetone (enol)", "formula": "C5H8O2", "smiles": "CC(=O)/C=C(/C)O", "spin": "singlet"}], "run_times": ["search over shapes, conformers and spins, with the learned potential OrbMol-v2, 4 runs (3 to 43 atoms): 13 to 448 s each on 4 vCPUs (AMD EPYC).", "PBE0-D3(BJ) relaxations and vibrations, in the DFT code (43 atoms): 635 s on 32 vCPUs (AMD EPYC).", "single points in four functionals, with PBE0's charges and bond orders, in the DFT code (43 atoms): 255 s on 32 vCPUs (AMD EPYC).", "PBE0-D3(BJ) relaxations and vibrations, in the DFT code, 2 runs (3 to 15 atoms): 7 to 47 s each on 4 vCPUs (AMD EPYC).", "single points in four functionals, with PBE0's charges and bond orders, in the DFT code, 2 runs (3 to 15 atoms): 13 to 66 s each on 4 vCPUs (AMD EPYC).", "PBE0-D3(BJ) relaxations and vibrations, in the DFT code (31 atoms): 506 s on 16 vCPUs (AMD EPYC).", "single points in four functionals, with PBE0's charges and bond orders, in the DFT code (31 atoms): 238 s on 16 vCPUs (AMD EPYC).", "PBE0 single points without and with spin–orbit coupling, in the DFT code, 2 runs (31 to 43 atoms): 20 to 54 s each on 16 vCPUs (AMD EPYC).", "PBE0 single points without and with spin–orbit coupling, in the DFT code, 2 runs (3 to 15 atoms): 3 to 7 s each on 4 vCPUs (AMD EPYC).", "search for the saddle point, with the learned potential OrbMol-v2 (46 atoms): 2,813 s on 4 vCPUs (AMD EPYC)."]}